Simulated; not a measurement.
{"formula": "Ba2PdGa3Ge4", "space_group": "P-4m2", "property": "optical response and colour of a metal", "method": {"name": "r²SCAN", "program": "dft", "known_error": "In our tests on 21 metals, its reflectance near 633 nm missed the measured one by 4 percentage points in the median, but by 19 to 28 in copper, TiN and AuAl₂, and in an earlier test by 38 in VN."}, "notes": ["The spectrum is that of independent particles, without local fields or spin–orbit coupling. The free electrons' damping isn't calculated, but taken as 0.1 eV. The transitions between bands are smeared by 0.1 eV, and their lifetimes, which would smooth peaks and dips, are left out.", "A reflectance is a flat surface's at normal incidence, and the colour is that of its mirror reflection in daylight. They and ε are means over polarisations. The film is free-standing and has that mean ε, and the sunlight is AM1.5G. The sphere is far smaller than the wavelength, and a value for a range is a mean over photon energy. The dip is the lowest clear local minimum from 390 to 750 nm, and its place is only rough.", "The lowest plasmon is taken as the first energy at which ε₁ rises through zero with an ε₂ under 2, or under 5 if that zero is sharp. The strongest peak of energy loss can lie far higher. Over 8 eV ε₁ often grazes zero, so the plasmon can be many eV wide, and another zero could have counted. Its energy hasn't been tested against measurement."], "values": {"unscreened_plasma_energy_of_free_electrons_eV": 3.9, "least_unscreened_plasma_energy_over_polarisations_eV": 1.25, "polarisation_of_plasmon_and_onset": "across c", "lowest_plasmon_eV": 12.35, "interband_onset_eV": null, "reflectance_percent": {"450 nm": 51, "550 nm": 52, "633 nm": 58, "650 nm": 59}, "permittivity_at_633_nm": {"ε1": -4.0, "ε2": 19}, "dip_in_reflectance": {"wavelength_nm": 510, "reflectance_percent": 49}, "interband_ε2": {"0.5 eV": 82, "0.75 eV": 42, "1 eV": 34, "1.25 eV": 28, "1.5 eV": 21, "2 eV": 18, "3 eV": 15, "5 eV": 7.9}, "plasmonic_quality_−ε1/ε2_at_633_nm": 0.2, "colour_CIELAB": {"L*": 78, "a*": 5, "b*": 2, "C*": 5}, "sunlight_absorbed_by_an_opaque_piece_percent": 40, "daylight_through_a_10_nm_film_percent": 27, "width_of_hyperbolic_range_eV": 0.0, "absorption_of_a_small_sphere_in_water_um2_per_um3": {"400 to 700 nm": 16, "700 to 1350 nm": 4.9}, "mean_interband_ε2_from_800_to_2500_nm": 37}, "structure": {"cell": {"a": 4.628, "c": 10.398}, "sites": [["Ba", "2g", 0, 0.5, 0.2473], ["Pd", "1a", 0, 0, 0], ["Ga", "1b", 0.5, 0.5, 0], ["Ga", "2g", 0, 0.5, 0.6259], ["Ge", "1c", 0.5, 0.5, 0.5], ["Ge", "1d", 0, 0, 0.5], ["Ge", "2g", 0, 0.5, 0.8776]], "relaxed_in": "r²SCAN", "starting_structure": "a calculated one from the Alexandria database"}, "ground_state": {"method": "r²SCAN", "program": "dft", "energy_above_hull_meV_per_atom": 93, "magnetic_order": "none"}, "notes_on_the_results": {"notes": ["The free electrons' plasma energy is 3.90 eV (4.7 across c and 1.2 along c). The plasmon is given for light polarised across c, where the crystal conducts best. That polarisation's ε₁ first rises through zero at 2.41 eV, but with an ε₂ of 13 that is too damped to count as a plasmon. The lowest zero that is sharp, or has little loss, is the plasmon at 12.35 eV.", "For light polarised across c, the ε₂ of the transitions between bands is already over 1 at 0.3 eV, the lowest energy that is looked at, so no onset is given. A clear window, in which it stays under 1 just above the plasmon, is looked for only where the plasmon lies under 5 eV.", "At 633 nm, by axis, ε is −6.3 + 17i across c and 0.58 + 25i along c. Depending on the polarisation, it reflects 59% across c and 57% along c, a contrast of 3 points by the unrounded values.", "The absorption of a small sphere of it in water has no strong, clear peak between 0.5 and 5 eV, but rises to 68 μm² per μm³ by 5 eV. The sphere's plasmon needs ε₁ near −3.5 and a small ε₂.", "From 0.3 eV, the lowest energy that is looked at, to 2.40 eV, ε₁ is negative for one polarisation and positive for another, and that is the widest of several such stretches. But to count as hyperbolic it has to be larger in size than ε₂ in both, and no such range is 0.05 eV wide. Within that stretch it comes nearest at 1.08 eV, where ε is −29 + 33i across c and 25 + 29i along c."]}, "run_times": {"this_property": ["r²SCAN single point with independent-particle optics (10 atoms, 294 k-points, 147-point k-mesh for the optics, 146 bands, k·p interpolation between the k-points): 86 s on 4 vCPUs (AMD EPYC)."]}}